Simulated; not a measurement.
{"material": "amorphous SiO₂/largely crystalline HfO₂ with an oxide layer of 75% Ge and 25% Sr", "family": "dipole layers between amorphous silica and largely crystalline hafnia", "design": {"dopant": "Ge", "codopant": "Sr", "share": 25}, "added_cations_1e14_per_cm2": {"Ge": 5.44, "Sr": 1.81}, "method": "Learned potentials made this structure. NEP89 quenched the two films, and PET-MAD relaxed them, and then, with every mass set to 25 u, melted the middle of the stack at 5000 K, held it at 3200 K for 4.5 ps, cooled it to 1400 K in 9 ps and then to 100 K, and relaxed it. r²SCAN at 500 eV (PAW, Γ point, dipole correction) then relaxed it for up to 12 steps, towards 0.12 eV/Å. Atoms tagged 0 stayed where the potentials put them, and those tagged 2 moved as one body. The undoped stacks' and crystalline oxides' values were calculated beforehand in the DFT code, with the same PAW files. A threshold shift is the vacuum step of a blank, which is the same stack with a layer of HfO₂, less this stack's.", "check_against_measurements": "This method missed its check: for six elements, differences between mean shifts were 0.32 V off, where 0.25 was allowed and predicting no change gives 0.44. That supports a large change's direction, and not its size. The other quantities are unchecked. No measured shift was compared for Ge. Measured with Sr alone, in other stacks: the most negative of five caps of unknown dose (Kirsch et al., Applied Physics Letters, 2008), whose shifts were 0.25 to 0.6 V in size (Sivasubramani et al., VLSI Symposium 2007).", "limits": "There is no silicon channel, gate metal or fixed charge, and the layer was put at the interface by hand. The potentials have no explicit long-range electrostatics. PET-MAD's energies favour large dipoles more than r²SCAN's do, so it probably exaggerates differences between layers. The slab's free faces can set its gap. The melt's height is fixed by an assumed volume for each oxide, which the added thickness mostly repeats.", "note": "This is one small glass. Its step scatters from glass to glass by 0.6 to 1.2 V, depending on the layer, so only the mean of many is a prediction. A state's shares are as the DFT code divides it among the atoms, and another division would give other shares.", "zero_of_the_shifts": "The blank only adds HfO₂ to HfO₂, which should shift nothing, yet its vacuum step lies 0.26 ± 0.05 V from that of the stack with no layer, for an unknown cause. So the zero of these shifts is unsure by about that much, and those from the blank were mostly more negative than the measured ones.", "threshold_shift_of_all_cells_V": {"mean": -0.5, "standard_error": 0.07, "cells": 128, "mean_from_the_stack_with_no_layer": -0.235}, "r2SCAN": {"vacuum_step_hafnia_less_silica_eV": -0.808, "slab_gap_eV": 4.169, "highest_filled_state_shares": {"Si": 0.0, "O": 0.95, "Hf": 0.02, "Sr": 0.01, "Ge": 0.01}, "lowest_empty_state_shares": {"Si": 0.12, "O": 0.61, "Hf": 0.05, "Sr": 0.01, "Ge": 0.21}, "threshold_shift_V": -0.797, "largest_force_left_eV_per_angstrom": 0.08, "dopants": {"Ge": {"effective_coordination_number": 4.12, "oxygen_bond_angstrom": 1.761, "share_of_its_oxygens_on_Si": 0.43, "share_of_its_oxygens_on_Hf": 0.57}, "Sr": {"effective_coordination_number": 6.41, "oxygen_bond_angstrom": 2.56, "share_of_its_oxygens_on_Si": 0.73, "share_of_its_oxygens_on_Hf": 0.36}}, "Si_O_Si_bridges": 40, "oxygens_on_one_Si": 16, "O_O_bonds": 0}, "structure_from_the_learned_potentials": {"cell_angstrom": [10.5, 10.5, 29.0], "elements": "Si Si O O Si O O Si O Si Si Si O O O O Si Si O O O O Si O O O O O Si O Si O O O O O Si O Si O Si O O O O O O O O O Si O Si Si Si Si O Si O O O O O Si Si O O O O O O Si O Hf O Hf O O O O O O O O O Hf O Hf Hf O O O O O O Hf Hf O Hf Hf O O O O O O Hf Hf O Hf Hf Hf O O Hf O Hf O O Hf O Hf O O Hf Hf O Hf O O O O O O Hf O O O O Hf O Hf O O O O Sr O O O O Ge O Ge O Ge Sr O O Ge O Ge O O Ge O", "tags": "0110000100011010001011010101101001010110101110000001011100011110110101012221211111212112122112121111211222211121222122222222121122211122112211111111111111111111111111", "positions_angstrom": [[4.136, 7.156, 6.279], [8.88, 8.91, 12.623], [7.768, 2.984, 11.324], [8.192, 3.64, 8.597], [0.783, 10.255, 5.931], [3.46, 0.611, 8.963], [5.888, 6.121, 8.497], [5.599, 6.382, 11.302], [10.328, 5.417, 7.876], [1.398, 2.364, 6.424], [1.23, 7.497, 5.85], [4.745, 7.564, 14.081], [7.38, 8.963, 13.317], [1.045, 3.868, 6.0], [3.616, 2.705, 10.612], [9.166, 0.664, 8.796], [3.33, 0.616, 7.355], [4.938, 7.411, 8.894], [5.411, 6.609, 12.893], [4.761, 0.127, 6.816], [7.409, 1.235, 13.67], [5.35, 4.797, 10.895], [5.347, 4.935, 7.475], [3.059, 0.192, 11.818], [4.253, 4.158, 8.384], [4.207, 8.976, 13.475], [7.31, 9.97, 7.032], [0.936, 6.465, 10.086], [8.646, 6.787, 10.538], [4.71, 5.647, 6.16], [8.594, 3.684, 10.185], [0.608, 2.029, 7.805], [0.932, 1.259, 5.295], [1.048, 0.931, 10.226], [3.703, 7.352, 7.838], [2.893, 5.148, 10.571], [5.804, 9.42, 7.1], [5.696, 0.026, 11.944], [0.543, 4.035, 13.769], [8.168, 1.87, 6.65], [10.445, 1.598, 9.204], [9.794, 10.191, 6.527], [2.89, 1.282, 16.125], [8.461, 10.251, 11.679], [1.789, 6.851, 12.549], [0.265, 6.257, 5.406], [1.03, 7.616, 7.479], [5.348, 8.243, 6.032], [2.071, 10.156, 6.949], [5.714, 8.797, 8.604], [7.937, 3.423, 7.024], [10.032, 2.848, 10.134], [8.584, 0.428, 7.274], [4.321, 10.444, 12.809], [4.051, 4.169, 10.06], [1.619, 5.714, 11.384], [6.418, 3.913, 6.847], [10.377, 4.962, 6.313], [2.784, 7.264, 5.422], [4.554, 7.31, 10.453], [9.491, 3.767, 13.707], [8.975, 5.218, 10.584], [1.171, 2.497, 14.252], [0.256, 6.779, 8.644], [7.122, 10.5, 12.702], [7.049, 6.913, 10.81], [2.973, 2.084, 6.726], [9.304, 7.418, 9.168], [0.846, 8.879, 5.08], [1.053, 4.397, 12.212], [8.918, 4.305, 6.069], [1.409, 1.902, 15.794], [3.538, 0.338, 23.856], [10.158, 7.336, 22.393], [6.024, 2.086, 22.093], [8.454, 5.533, 19.754], [6.021, 5.585, 22.1], [4.741, 7.204, 20.123], [4.723, 9.005, 18.405], [4.904, 3.272, 15.703], [6.709, 5.26, 15.624], [10.165, 2.111, 18.528], [0.772, 9.084, 22.1], [6.682, 6.501, 17.775], [0.77, 5.586, 22.106], [0.744, 7.332, 18.663], [9.778, 3.928, 20.247], [2.245, 2.087, 23.485], [5.95, 0.299, 18.626], [8.786, 3.835, 23.861], [8.747, 2.091, 21.897], [9.937, 7.435, 20.231], [9.948, 0.184, 20.161], [3.5, 2.093, 21.901], [3.498, 6.754, 14.704], [10.157, 3.836, 22.39], [3.619, 2.208, 19.803], [2.22, 7.342, 20.06], [0.58, 4.021, 18.412], [8.52, 2.117, 19.677], [6.022, 9.085, 22.098], [5.013, 2.139, 18.348], [7.355, 0.382, 20.178], [3.498, 9.084, 21.904], [3.536, 3.835, 23.859], [8.744, 5.585, 21.904], [2.244, 5.584, 23.49], [3.21, 9.141, 19.739], [2.245, 0.618, 19.486], [8.563, 9.128, 19.795], [2.243, 9.084, 23.488], [0.59, 0.244, 18.396], [8.786, 0.338, 23.851], [8.785, 7.336, 23.863], [7.492, 9.084, 23.485], [7.391, 7.313, 20.102], [10.16, 0.336, 22.384], [6.345, 3.834, 23.911], [3.495, 5.585, 21.903], [7.494, 2.087, 23.481], [3.535, 7.335, 23.858], [4.91, 0.336, 22.386], [6.347, 0.338, 23.911], [1.095, 3.834, 23.917], [3.387, 5.471, 19.634], [7.492, 5.584, 23.488], [1.138, 5.176, 14.741], [6.002, 4.109, 17.216], [1.097, 0.337, 23.911], [1.095, 7.338, 23.92], [6.344, 7.336, 23.913], [1.002, 7.859, 15.425], [4.635, 0.321, 20.264], [1.824, 9.023, 18.24], [4.907, 3.835, 22.386], [8.746, 9.082, 21.903], [4.606, 3.893, 20.375], [5.769, 0.588, 16.313], [0.772, 2.088, 22.098], [4.907, 7.334, 22.387], [9.774, 5.691, 18.274], [9.869, 9.076, 15.678], [7.681, 1.247, 17.979], [2.164, 3.628, 19.604], [8.609, 7.551, 15.785], [7.524, 2.939, 16.021], [7.078, 3.701, 13.663], [0.526, 0.572, 16.287], [7.444, 3.9, 19.032], [4.525, 5.098, 18.078], [8.452, 10.409, 15.772], [7.035, 6.908, 16.028], [1.17, 3.166, 16.751], [1.792, 6.752, 14.35], [10.01, 9.372, 13.66], [4.493, 1.612, 15.565], [9.75, 1.656, 12.486], [9.287, 7.587, 11.811], [1.816, 5.692, 18.218], [7.501, 1.246, 16.157], [7.118, 9.057, 18.352], [6.016, 7.704, 18.929], [4.387, 1.143, 13.883], [5.77, 7.868, 15.297], [2.793, 1.177, 10.427], [9.864, 9.039, 18.031]]}, "structure_after_r2SCAN": {"cell_angstrom": [10.5, 10.5, 29.0], "elements": "Si Si O O Si O O Si O Si Si Si O O O O Si Si O O O O Si O O O O O Si O Si O O O O O Si O Si O Si O O O O O O O O O Si O Si Si Si Si O Si O O O O O Si Si O O O O O O Si O Hf O Hf O O O O O O O O O Hf O Hf Hf O O O O O O Hf Hf O Hf Hf O O O O O O Hf Hf O Hf Hf Hf O O Hf O Hf O O Hf O Hf O O Hf Hf O Hf O O O O O O Hf O O O O Hf O Hf O O O O Sr O O O O Ge O Ge O Ge Sr O O Ge O Ge O O Ge O", "tags": "0110000100011010001011010101101001010110101110000001011100011110110101012221211111212112122112121111211222211121222122222222121122211122112211111111111111111111111111", "positions_angstrom": [[4.136, 7.156, 6.279], [9.021, 8.887, 12.43], [7.751, 2.844, 11.187], [8.192, 3.64, 8.597], [0.783, 10.255, 5.931], [3.46, 0.611, 8.963], [5.888, 6.121, 8.497], [5.6, 6.372, 11.28], [10.328, 5.417, 7.876], [1.398, 2.364, 6.424], [1.23, 7.497, 5.85], [4.813, 7.588, 14.045], [7.548, 8.944, 13.175], [1.045, 3.868, 6.0], [3.556, 2.723, 10.62], [9.166, 0.664, 8.796], [3.33, 0.616, 7.355], [4.938, 7.411, 8.894], [5.433, 6.612, 12.86], [4.761, 0.127, 6.816], [7.402, 1.193, 13.439], [5.34, 4.776, 10.907], [5.347, 4.935, 7.475], [3.104, 0.041, 11.662], [4.253, 4.158, 8.384], [4.277, 8.995, 13.426], [7.31, 9.97, 7.032], [0.97, 6.594, 10.073], [8.638, 6.718, 10.484], [4.71, 5.647, 6.16], [8.626, 3.628, 10.154], [0.608, 2.029, 7.805], [0.932, 1.259, 5.295], [1.038, 0.896, 10.22], [3.703, 7.352, 7.838], [2.919, 5.22, 10.447], [5.804, 9.42, 7.1], [5.788, -0.188, 11.702], [0.606, 4.04, 13.549], [8.168, 1.87, 6.65], [10.452, 1.58, 9.196], [9.794, 10.191, 6.527], [3.124, 1.167, 15.641], [8.552, 10.204, 11.481], [1.942, 6.89, 12.527], [0.265, 6.257, 5.406], [1.03, 7.616, 7.479], [5.348, 8.243, 6.032], [2.071, 10.156, 6.949], [5.714, 8.797, 8.604], [7.937, 3.423, 7.024], [10.08, 2.845, 10.115], [8.584, 0.428, 7.274], [4.42, 10.368, 12.59], [4.044, 4.164, 10.047], [1.696, 5.816, 11.315], [6.418, 3.913, 6.847], [10.377, 4.962, 6.313], [2.784, 7.264, 5.422], [4.561, 7.315, 10.451], [9.572, 3.696, 13.505], [8.97, 5.156, 10.59], [1.354, 2.529, 13.881], [0.256, 6.779, 8.644], [7.199, 10.418, 12.479], [7.055, 6.867, 10.78], [2.973, 2.084, 6.726], [9.266, 7.36, 9.115], [0.846, 8.879, 5.08], [1.076, 4.5, 12.039], [8.918, 4.305, 6.069], [1.682, 1.88, 15.373], [3.73, 0.458, 23.267], [10.35, 7.455, 21.804], [6.216, 2.206, 21.504], [8.643, 5.691, 19.151], [6.213, 5.705, 21.511], [4.94, 7.289, 19.59], [4.931, 9.077, 17.886], [5.029, 3.345, 15.199], [6.864, 5.326, 15.21], [10.311, 2.234, 17.952], [0.964, 9.204, 21.512], [7.036, 6.516, 17.439], [0.962, 5.706, 21.517], [0.972, 7.43, 17.981], [9.962, 4.06, 19.657], [2.437, 2.206, 22.896], [6.155, 0.374, 18.07], [8.978, 3.954, 23.272], [8.939, 2.211, 21.308], [10.137, 7.525, 19.596], [10.132, 0.314, 19.616], [3.692, 2.213, 21.312], [3.592, 6.778, 14.722], [10.349, 3.956, 21.801], [3.808, 2.339, 19.234], [2.43, 7.444, 19.411], [0.781, 4.115, 17.897], [8.681, 2.232, 19.104], [6.214, 9.205, 21.508], [5.213, 2.255, 17.751], [7.53, 0.472, 19.622], [3.69, 9.204, 21.315], [3.728, 3.955, 23.27], [8.936, 5.704, 21.316], [2.436, 5.704, 22.9], [3.396, 9.263, 19.173], [2.427, 0.766, 18.984], [8.762, 9.234, 19.24], [2.435, 9.204, 22.899], [0.787, 0.4, 17.913], [8.978, 0.458, 23.262], [8.977, 7.455, 23.274], [7.685, 9.204, 22.896], [7.58, 7.482, 19.659], [10.353, 0.456, 21.795], [6.537, 3.954, 23.322], [3.687, 5.704, 21.314], [7.686, 2.206, 22.892], [3.727, 7.454, 23.269], [5.102, 0.456, 21.798], [6.539, 0.457, 23.322], [1.287, 3.954, 23.328], [3.573, 5.594, 19.057], [7.684, 5.704, 22.899], [1.162, 5.147, 14.592], [6.155, 4.116, 16.791], [1.29, 0.456, 23.322], [1.287, 7.457, 23.332], [6.536, 7.456, 23.324], [1.116, 7.762, 15.464], [4.823, 0.457, 19.672], [2.01, 9.196, 17.711], [5.099, 3.955, 21.796], [8.939, 9.202, 21.314], [4.818, 4.004, 19.777], [5.951, 0.6, 15.814], [0.965, 2.207, 21.508], [5.099, 7.453, 21.798], [9.973, 5.775, 17.673], [10.04, 9.14, 15.354], [7.874, 1.314, 17.419], [2.345, 3.765, 19.116], [8.792, 7.602, 15.342], [7.621, 3.0, 15.546], [7.059, 3.773, 13.308], [0.741, 0.6, 15.797], [7.617, 3.98, 18.504], [4.728, 5.267, 17.508], [8.741, 10.55, 15.272], [7.258, 6.927, 15.677], [1.59, 3.098, 16.398], [1.906, 6.701, 14.318], [10.265, 9.357, 13.321], [4.692, 1.67, 15.12], [9.844, 1.548, 12.461], [9.346, 7.496, 11.722], [2.022, 5.76, 17.628], [7.647, 1.302, 15.57], [7.322, 9.123, 17.781], [6.234, 7.799, 18.447], [4.557, 1.226, 13.434], [5.903, 7.919, 15.188], [2.777, 1.17, 10.41], [10.046, 9.186, 17.507]]}, "run_times": ["melt and quench of 2 cells with the learned potential PET-MAD, 64 runs (166 atoms): 2,012 to 7,295 s each on 4 vCPUs (AMD EPYC, Intel Xeon).", "r²SCAN relaxation, 128 runs (166 atoms): 103 to 1,021 s each on 16 vCPUs (AMD EPYC, Intel Xeon).", "HSE06 single point, 4 runs (166 atoms): 735 to 802 s each on 16 vCPUs (AMD EPYC, Intel Xeon)."]}